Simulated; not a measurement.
{"formula": "HfFeZn2", "space_group": "Cmcm", "property": "orbital make-up of the electronic states", "method": {"name": "r²SCAN, with Löwdin's projections of the states", "program": "our DFT code", "known_error": "In our tests on 61 crystals, our DFT code and VASP agreed within 0.05 eV on a centre and 1 point on a share nine times in ten, but another choice of orbitals often changes a share by 10 to 60% of itself, and typically moves a centre by 0.1 eV, or by 0.3 for an early metal's d and 0.7 for a metal's p."}, "notes": ["Our DFT code projects the states on free atoms' orbitals, made orthogonal by Löwdin's method, and our own script averages over energy, so counts and shares are approximate.", "A shell's centre is the mean energy of the middle 80% of its filled states, over all its element's atoms, and its marks are the means around their 10% and 90% points. Its count includes its share of the bonds, so a formally empty shell has one too.", "In our tests against measurement (in arXiv:1505.05245 and arXiv:2007.11150), r²SCAN put the d states of Zn and Cd 1.6 to 3.2 eV too high.", "Energies are from the Fermi level, and states are counted down to −12 eV, or −17 for Hf 5d and Zn 3d. A shell may have gaps between its marks, so its centre is a mean and needn't be a level. Weight in a distant band can pull a mark far out, and the centre too.", "Densities of states are of both spins, and are converged to about 5%, except beside narrow peaks and in dips. Those at the Fermi level are averaged over about 0.1 eV, so beside a steep edge they take in its tail.", "The rest of the states lies in shells that aren't named, such as most elements' outer s, or in no orbital, as between the atoms. Most metals' empty p shells aren't projected on, so their neighbours' counts and shares take in part of that weight.", "These states are calculated without spin–orbit coupling, which would split Hf 5d.", "The remaining notes are on the crystal's structure and ground state.", "r²SCAN puts the magnetic metals Cr, Fe and Co too low in energy beside many of their compounds, so one that has been made can seem unstable, most of all where that element is among its competing phases.", "r²SCAN can give a metal moments that are too large, or that the real one lacks, and can choose the wrong order."], "caution": "The crystal's structure or ground state is in some doubt; see the notes after the results.", "values": {"filled_shells": {"Hf 5d": {"electrons_per_atom": 3.5, "centre_eV": -2.07, "lower_mark_eV": -5.9, "upper_mark_eV": -0.4}, "Fe 3d": {"electrons_per_atom": 6.8, "centre_eV": -2.47, "lower_mark_eV": -4.1, "upper_mark_eV": -0.6}, "Zn 3d": {"electrons_per_atom": 9.9, "centre_eV": -7.38, "lower_mark_eV": -7.8, "upper_mark_eV": -6.9}}, "states_at_the_fermi_level_per_eV_per_atom": 0.6, "mean_states_per_eV_per_atom_in_ranges_from_the_fermi_level": {"−1.5 to 0 eV": 0.79, "−0.3 to 0 eV": 0.66, "0 to 0.3 eV": 0.64, "0 to 1.5 eV": 0.6}, "shares_at_the_fermi_level_percent": {"Hf 5d": 40, "Fe 3d": 33, "Zn 3d": 1, "the rest": 26}, "states_at_the_fermi_level_per_eV_per_atom_of_its_element": {"Hf 5d": 0.95, "Fe 3d": 0.79, "Zn 3d": 0.016}}, "structure": {"cell": {"a": 4.191, "b": 9.401, "c": 6.236}, "sites": [["Hf", "4c", 0, 0.0837, 0.25], ["Fe", "4c", 0, 0.793, 0.25], ["Zn", "8f", 0, 0.3727, 0.0549]], "relaxed_in": "r²SCAN", "starting_structure": "a guess, made by putting other elements into a known structure and scaling its cell"}, "ground_state": {"method": "r²SCAN", "program": "our DFT code", "energy_above_hull_meV_per_atom": 177, "magnetic_order": "ferromagnetic", "kind_of_order_is_decided_in_this_method": false}, "notes_on_the_results": {"notes": ["Within 1.5 eV of the Fermi level the density of states, per eV and atom and averaged over about 0.1 eV, is highest (0.93) at −0.40 eV. Within 1.5 eV of the Fermi level it is lowest (0.48) at the upper end of that range.", "The remaining notes are on the crystal's structure and ground state.", "The crystal's relaxation moved far from the starting structure.", "The magnetic order is undecided, since the lowest states are too close to rank with confidence."]}, "run_times": {"this_property": ["Our DFT code, r²SCAN single point with density of states (8 atoms, 486 k-points, 3,179-point k-mesh for the density of states, spin-polarised): 61 s on 16 vCPUs (AMD EPYC)."]}}